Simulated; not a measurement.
{"formula": "Mo3C2", "space_group": "R-3c", "property": "orbital make-up of the electronic states", "method": {"name": "r²SCAN, with Löwdin's projections of the states", "program": "our DFT code", "known_error": "In our tests on 61 crystals, our DFT code and VASP agreed within 0.05 eV on a centre and 1 point on a share nine times in ten, but another choice of orbitals often changes a share by 10 to 60% of itself, and typically moves a centre by 0.1 eV, or by 0.3 for an early metal's d and 0.7 for a metal's p."}, "notes": ["Our DFT code projects the states on free atoms' orbitals, made orthogonal by Löwdin's method, and our own script averages over energy, so counts and shares are approximate.", "A shell's centre is the mean energy of the middle 80% of its filled states, over all its element's atoms, and its marks are the means around their 10% and 90% points. Its count includes its share of the bonds, so a formally empty shell has one too.", "Energies are from the Fermi level, and states are counted down to −17 eV. A shell may have gaps between its marks, so its centre is a mean and needn't be a level. Weight in a distant band can pull a mark far out, and the centre too.", "Densities of states are of both spins, and are converged to about 5%, except beside narrow peaks and in dips. Those at the Fermi level are averaged over about 0.1 eV, so beside a steep edge they take in its tail.", "The rest of the states lies in shells that aren't named, such as most elements' outer s, or in no orbital, as between the atoms. Most metals' empty p shells aren't projected on, so their neighbours' counts and shares take in part of that weight."], "values": {"filled_shells": {"Mo 4d": {"electrons_per_atom": 5.0, "centre_eV": -3.63, "lower_mark_eV": -8.4, "upper_mark_eV": -0.7}, "C 2p": {"electrons_per_atom": 3.2, "centre_eV": -5.23, "lower_mark_eV": -7.0, "upper_mark_eV": -2.5}}, "states_at_the_fermi_level_per_eV_per_atom": 0.75, "mean_states_per_eV_per_atom_in_ranges_from_the_fermi_level": {"−1.5 to 0 eV": 0.48, "−0.3 to 0 eV": 0.68, "0 to 0.3 eV": 0.73, "0 to 1.5 eV": 0.68}, "shares_at_the_fermi_level_percent": {"Mo 4d": 89, "C 2p": 8, "the rest": 3}, "states_at_the_fermi_level_per_eV_per_atom_of_its_element": {"Mo 4d": 1.13, "C 2p": 0.14}}, "structure": {"cell": {"a": 5.161, "c": 15.201}, "sites": [["Mo", "18e", 0.3226, 0, 0.25], ["C", "12c", 0, 0, 0.1595]], "relaxed_in": "r²SCAN", "starting_structure": "a calculated one from the Alexandria database"}, "ground_state": {"method": "r²SCAN", "program": "our DFT code", "energy_above_hull_meV_per_atom": 75, "magnetic_order": "none"}, "notes_on_the_results": {"notes": ["Within 1.5 eV of the Fermi level the density of states, per eV and atom and averaged over about 0.1 eV, is highest (0.78) at +1.40 eV. Within 1.5 eV of the Fermi level it is lowest (0.27) at −0.70 eV."]}, "run_times": {"this_property": ["Our DFT code, r²SCAN single point with density of states (10 atoms, 8×8×8 k-mesh, 15×15×15 k-mesh for the density of states): 17 s on 16 vCPUs (AMD EPYC)."]}}